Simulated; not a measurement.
{"material": "amorphous Ti₆₃Si₂₄La₁₃ oxide", "nominal_atomic_percent": {"La": 4.43, "O": 65.93, "Si": 8.18, "Ti": 21.47}, "how_its_cells_were_made": "The learned potential PET-MAD-S 1.6 cooled 6 melts of about 98 atoms (starting temperature 3300 to 3900 K) at 73 to 87 K/ps, with its pressure corrected to DFT's, to 45% of their starting temperature, and then to 300 K in a few ps. VASP, in r²SCAN+rVV10 without spin, then relaxed each glass's atoms and volume at 0 K. Springs kept the hot anions from pairing. So fast a quench leaves more disorder than a real glass has, and the composition may really crystallise or unmix.", "cell": "Number 2 of 6. One cell's values scatter about the glass's.", "atoms_in_the_cell": {"La": 4, "O": 64, "Si": 8, "Ti": 21}, "structure": {"method": "A learned potential's quench, last relaxed in r²SCAN+rVV10 by our DFT code.", "cubic_cell_side_angstrom": 10.685, "positions_angstrom": {"La": [[7.69, 2.14, 9.12], [9.96, 5.2, 6.11], [3.93, 2.06, 9.63], [2.78, 9.64, 3.94]], "O": [[10.49, 9.65, 10.56], [2.66, 8.81, 10.62], [9.4, 7.08, 10.58], [1.92, 1.79, 8.32], [2.26, 5.58, 5.93], [7.18, 1.6, 6.28], [8.7, 4.51, 4.12], [6.02, 9.85, 7.24], [8.6, 10.56, 1.9], [2.5, 9.14, 6.35], [5.99, 6.45, 4.16], [8.33, 7.46, 2.32], [0.38, 5.45, 3.81], [5.02, 1.13, 5.27], [5.32, 3.51, 4.48], [8.26, 7.16, 5.94], [7.32, 7.7, 8.58], [3.45, 7.15, 4.33], [8.31, 2.42, 1.22], [7.13, 5.99, 0.47], [2.79, 5.72, 2.21], [1.78, 5.83, 10.51], [3.68, 3.23, 6.41], [5.2, 7.03, 6.59], [0.47, 6.44, 8.3], [8.2, 10.43, 9.0], [4.88, 8.77, 9.13], [6.31, 3.39, 10.65], [1.2, 9.75, 8.37], [5.82, 5.38, 8.69], [2.34, 1.03, 5.44], [6.87, 9.87, 3.7], [10.61, 0.67, 6.92], [0.36, 0.75, 1.89], [6.65, 4.17, 2.42], [9.74, 9.11, 4.18], [5.62, 2.77, 8.07], [9.15, 1.46, 4.22], [2.63, 3.79, 4.02], [0.14, 4.05, 9.17], [8.54, 5.58, 8.04], [4.93, 9.01, 5.18], [3.01, 1.42, 3.05], [3.72, 0.07, 7.84], [0.33, 7.64, 5.94], [4.39, 6.75, 10.62], [6.62, 9.3, 0.6], [5.91, 1.59, 1.92], [4.05, 4.28, 0.25], [2.55, 4.63, 8.35], [6.8, 4.57, 6.18], [1.39, 9.05, 2.3], [10.59, 3.08, 2.71], [1.83, 3.52, 0.91], [9.44, 5.18, 1.63], [9.23, 2.82, 7.13], [0.97, 3.52, 6.57], [4.44, 9.83, 2.31], [10.06, 1.47, 9.42], [2.42, 0.88, 0.54], [2.97, 7.63, 8.3], [5.86, 0.65, 9.77], [8.29, 10.17, 6.04], [9.83, 8.61, 7.88]], "Si": [[9.94, 4.53, 3.01], [4.91, 7.35, 5.0], [8.54, 6.43, 1.11], [6.76, 2.89, 1.45], [3.65, 7.9, 9.8], [2.44, 4.22, 6.76], [2.67, 4.92, 0.84], [1.22, 5.24, 9.12]], "Ti": [[2.28, 5.56, 3.98], [5.78, 2.9, 6.32], [1.73, 1.99, 1.86], [9.07, 1.24, 5.98], [6.65, 4.74, 4.16], [0.19, 2.53, 8.11], [10.08, 10.33, 9.0], [2.02, 0.35, 7.13], [3.55, 2.27, 4.6], [9.45, 1.48, 2.39], [1.42, 9.87, 0.77], [9.05, 7.14, 8.84], [6.01, 10.4, 1.99], [8.47, 9.15, 2.97], [1.24, 8.11, 7.49], [9.33, 8.54, 5.92], [5.59, 5.33, 10.47], [6.37, 10.52, 5.6], [6.54, 9.7, 9.52], [6.76, 6.22, 7.43], [4.27, 9.07, 7.3]]}}, "density": {"method": "The volume that VASP's r²SCAN+rVV10 gave after the learned potential's quench.", "known_error": "It was 4% from the measured density (root mean square) in 45 oxide glasses and dense films.", "g_per_cm3": 3.82}, "thermal_conductivity": {"method": "Calculated by the harmonic theory of Allen and Feldman, in r²SCAN+rVV10 without spin, by our plane-wave PAW DFT code. That relaxed the cell's atoms again at its volume, to 0.003 eV/Å, and found its force constants by perturbation theory, at 500 eV and Γ. They were interpolated to 4×4×4 wavevectors, with the long-ranged forces of the Born charges. A mode's diffusivity sums its couplings to the others by the heat flux, and we gave that sum's delta function a Gaussian's standard deviation of 1.3 meV, which is four spacings of the lower half of the modes. The modes have Bose–Einstein statistics, and the structure is frozen at every temperature. Anharmonicity, the long free paths of sound waves, any electrons' heat and a film's interfaces are left out.", "known_error": "It usually reads low, and it failed its check on films. For about 55 bulk oxide glasses at room temperature, it gave a median 0.8 of the measured value, and 0.65 to 1.1 for eight in ten. About a quarter of those were measured as diffusivities, which we multiplied by our own heat capacities. For 19 oxide and nitride films the median was 0.8 too, but that range was 0.5 to 1.6, and it predicted the changes between one laboratory's films no better than assuming none. In–Zn and In–Ga–Zn oxides read 0.45 to 0.75, and no oxide of Hf or Zr could be checked. Other temperatures are nearly unchecked, and the cold values can be much lower still, as Si₃N₄'s was at 100 K.", "at_300_k_w_per_m_k": 0.894, "along_x_y_and_z_at_300_k_w_per_m_k": [1.01, 0.857, 0.818], "by_temperature_w_per_m_k": {"100 K": 0.427, "150 K": 0.604, "200 K": 0.732, "250 K": 0.825, "300 K": 0.894, "400 K": 0.983, "500 K": 1.03, "600 K": 1.07}}, "dielectric_response": {"method": "Perturbation theory in r²SCAN+rVV10 by our DFT code, on a shifted 2×2×2 mesh, with the ions' part from the harmonic modes at Γ. One soft mode can dominate that part in a cell.", "known_error": "These weren't themselves checked against measurements. In 356 oxide cells both constants were a median 2% above those of a method in VASP, whose static constant erred by about 25% against measured oxides. That one was 1.6 to 1.8 times too high for five of nine films with much La or Zr, and only 0.4 to 0.6 of the four highest measured constants, those of Nb₂O₅, SrTa₂O₆, LaLuO₃ and a bismuth borate.", "electronic_dielectric_constant": 4.21, "static_dielectric_constant": 19.4, "mean_born_charges_e": {"La": 4.36, "O": -2.3, "Si": 3.88, "Ti": 4.71}}, "run_times": ["r²SCAN+rVV10 relaxation, perturbation theory with a field and Allen–Feldman sums in our DFT code (97 atoms): 535 s on 16 vCPUs (AMD EPYC)."]}